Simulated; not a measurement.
{"formula": "CsKBr2F2", "space_group": "I4mm", "property": "relaxed structure and formation energy", "method": {"name": "r²SCAN+rVV10", "program": "dft"}, "notes": ["A learned potential took the relaxation's first steps, and DFT finished it. No distortion of lower symmetry was looked for, except any that an order of spins or orbitals brings, so the crystal may be unstable against one.", "The hull is built from a list of measured and predicted phases of these elements, in the same method. Most of those were relaxed by a learned potential and then loosely by DFT, which in a few left the potential's cell as it was.", "A label such as Br1 counts that element's sites, in the structure's order.", "The formation energy is relative to bcc Cs, bcc K, solid Br₂ and F₂ molecules.", "Our list of phases has no other structure of this formula, so none was compared.", "The gap of a halide in r²SCAN+rVV10 is typically 25 to 35% too narrow, by our tests."], "values": {"formation_energy_eV_per_atom": -1.971, "energy_above_hull_meV_per_atom": 35, "cohesive_energy_eV_per_atom": 3.04, "band_gap_eV": 2.52, "gap_is_direct": false, "least_direct_gap_eV": 2.62, "density_g_per_cm3": 3.82, "volume_Å3_per_atom": 26.81, "magnetic_order": "none", "dimensions_of_bonding": 3, "is_polar": true, "nearest_neighbours_Å": {"Br–F": 2.28, "Br–Br": 2.38, "K–F": 2.51, "Cs–F": 2.9}, "neighbours": {"Cs": "5 F (4 at 2.90 and 1 at 2.95 Å) and 4 Br at 3.67 Å", "K": "5 F (1 at 2.51 and 4 at 2.85 Å) and 4 Br at 3.57 Å", "Br1": "1 Br at 2.38 Å and 4 Cs at 3.67 Å", "Br2": "1 F at 2.28 Å, 1 Br at 2.38 Å (F–Br–Br 180°) and 4 K at 3.57 Å", "F1": "1 K at 2.51 Å and 4 Cs at 2.90 Å", "F2": "1 Br at 2.28 Å, 4 K at 2.85 Å and 1 Cs at 2.95 Å"}, "lowest_mixture_of_other_formulas": [{"formula": "CsBr3", "space_group": "Pnma", "share_of_atoms": 0.333, "formation_energy_eV_per_atom": -1.102, "structure_is_from": "the Materials Project"}, {"formula": "KF", "space_group": "Fm-3m", "share_of_atoms": 0.333, "formation_energy_eV_per_atom": -2.967, "structure_is_from": "the Materials Project"}, {"formula": "CsBrF2", "space_group": "R-3m", "share_of_atoms": 0.333, "formation_energy_eV_per_atom": -1.947, "structure_is_from": "our own calculations"}], "energy_above_that_mixture_meV_per_atom": 35}, "structure": {"cell": {"a": 4.025, "c": 19.864}, "sites": [["Cs", "2a", 0, 0, 0], ["K", "2a", 0, 0, 0.3446], ["Br", "2a", 0, 0, 0.6166], ["Br", "2a", 0, 0, 0.7365], ["F", "2a", 0, 0, 0.4711], ["F", "2a", 0, 0, 0.8513]], "relaxed_in": "r²SCAN+rVV10", "before_relaxation": {"source": "a calculated one from the Open Quantum Materials Database", "space_group": "I4mm", "cell": {"a": 3.963, "c": 19.763}, "sites": [["Cs", "2a", 0, 0, 0], ["K", "2a", 0, 0, 0.3415], ["Br", "2a", 0, 0, 0.6138], ["Br", "2a", 0, 0, 0.7343], ["F", "2a", 0, 0, 0.4687], ["F", "2a", 0, 0, 0.8498]]}}, "notes_on_the_results": {"notes": ["No moments survive from a start with parallel spins.", "The band gap is indirect, from the zone-boundary point k = (0.5, 0, 0.5) to the zone-boundary point k = (0, 0, 1). The least direct gap lies at the zone-boundary point k = (0, 0, 1). Here k is in the reciprocal axes of the conventional cell."], "on_the_method": {"known_error": "On compounds with a large volume per atom in our tests, it missed measured formation enthalpies by 0.06 eV per atom and volumes by 1.7% on average. Its competing phases and elements may have used any of our builds. Put on one zero, their energies agreed within 0.13 meV per atom in nine of ten, but about one magnetic run in fifty ended in another state."}}, "run_times": {"relaxation_and_ground_state": ["The learned potential PET-MAD, first guess at the structure, which DFT may not use (6 atoms): 11 s on 4 vCPUs (Intel Xeon).", "r²SCAN+rVV10 single point, 2 runs (6 atoms): 11 s (64 k-points, spin-polarised) and 13 s (243 k-points) on 4 vCPUs (Intel Xeon).", "r²SCAN+rVV10 relaxation (6 atoms, 64 k-points, 7 steps): 14 s on 4 vCPUs (Intel Xeon).", "r²SCAN+rVV10 single point with band energies, 2 runs (6 atoms, 64 k-points): 14 s (bands at 19 k-points) and 15 s (bands at 56 k-points) on 4 vCPUs (Intel Xeon).", "Together these used 5.2 vCPU-minutes."]}}